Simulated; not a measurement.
{"material": "amorphous Si₀.₆B₀.₄O₀.₇₂N₀.₇₂ on 4H-SiC", "family": "amorphous insulators on GaN and silicon carbide", "design": {"channel": "4H-SiC", "host": "Si", "guest": "B", "share": 0.4, "nitrogen": 0.5}, "what": "one cell of amorphous Si₀.₆B₀.₄O₀.₇₂N₀.₇₂", "formula": "B22N40O39Si33", "method": "Quenched from the melt with the learned potential PET-MAD, which also gave the vibrations, and relaxed with its cell in r²SCAN (our DFT code). The gap with vibrations is from one snapshot, so its difference from the gap at rest is noisy. A gap is at Γ. It passes over one filled level for every 20 anions, and up to as many empty ones that are spread over fewer than ten atoms. The optical permittivity is from r²SCAN in VASP.", "check_against_measurements": {"summary": "Barriers for holes were compared with 18 photoemission values from three groups, mostly of simple oxides on GaN. A change of insulator within one group's values was 0.63 eV off, against 1.03 eV for predicting no change, but among the metal oxides alone it was hardly better than predicting no change. Barriers for electrons failed the same check (1.6 eV off, no better than no change), and oxynitrides, the interface's own dipole and the other properties are unchecked.", "properties": {"barrier for holes": {"bar": "missed, with an error in a change of 0.63 eV, where 0.5 was allowed and predicting no change gives 1.03", "least_change_taken_as_resolved": "0.65 eV"}}, "failed": {"barrier for electrons": "an error in a change of 1.63 eV, against a bar of 0.50 and 1.60 for predicting no change"}}, "known_limit": "Against 12 measured cases on GaN and SiC, ten of this method's conduction edges were within about 0.8 eV, as often high as low. MgO's was about 3 eV too low, and that of an oxide of Al and Ti 1.5 eV too high. So a change in the barrier for electrons between insulators was no better than predicting none.", "caveats": ["By our own rule, a cell is partly crystallised if its cations' strongest Bragg peak is over half a perfect crystal's. Glassy ones have 0.15 to 0.4 of it, and some lie between.", "The hybrid's gaps of these glasses can miss those of real films by about 2 eV either way. Silica's is 9.9 eV against a measured 8.9 (Afanas'ev and Stesmans, 2000), and MgO's barriers on GaN are 2.3 eV for holes and 0.1 for electrons, against a measured 1.2 and 2.8 (Supardan and colleagues, 2019)."], "quench_ps": 13.8, "partly_crystallised": false, "density_g_cm3": 2.421, "optical_permittivity_zz": 2.901, "gap_ev": {"r2scan": 4.327, "hse06": 5.239, "dielectric_dependent_pbe0": 6.705, "dielectric_dependent_pbe0_with_vibrations": 6.763}, "cations": {"B": {"anions_around": 2.818, "median_bond_angstrom": 1.424}, "Si": {"anions_around": 4.0, "median_bond_angstrom": 1.692}}, "largest_force_left_ev_angstrom": 0.051, "structure_from_learned_potential": {"lattice_angstrom": [[11.737, 0.0, 0.0], [0.0, 11.737, 0.0], [0.0, 0.0, 11.737]], "sites_fractional": [["Si", 0.5909, 0.2315, 0.759], ["N", 0.4459, 0.2238, 0.7064], ["O", 0.8398, 0.3046, 0.2818], ["Si", 0.0898, 0.6605, 0.9967], ["B", 0.0083, 0.1632, 0.6313], ["O", 0.4212, 0.6707, 0.3888], ["O", 0.3305, 0.2843, 0.5062], ["N", 0.6692, 0.9127, 0.3602], ["O", 0.8208, 0.8418, 0.9173], ["N", 0.6955, 0.8427, 0.7211], ["Si", 0.371, 0.5697, 0.3095], ["N", 0.4472, 0.8695, 0.4323], ["Si", 0.6949, 0.1007, 0.568], ["B", 0.0526, 0.349, 0.4973], ["B", 0.7661, 0.9376, 0.6856], ["N", 0.6866, 0.1633, 0.6919], ["Si", 0.943, 0.7479, 0.4161], ["Si", 0.336, 0.068, 0.0311], ["Si", 0.7307, 0.9659, 0.2392], ["N", 0.6406, 0.7022, 0.9041], ["Si", 0.6131, 0.7417, 0.6481], ["Si", 0.8031, 0.1869, 0.3466], ["O", 0.0214, 0.1961, 0.7409], ["N", 0.4392, 0.6078, 0.9492], ["Si", 0.3297, 0.1026, 0.3069], ["Si", 0.3061, 0.8857, 0.4668], ["N", 0.7554, 0.5086, 0.8435], ["Si", 0.5083, 0.2471, 0.0058], ["Si", 0.4297, 0.3629, 0.7371], ["N", 0.2948, 0.8285, 0.6071], ["B", 0.2383, 0.9032, 0.8888], ["N", 0.2294, 0.6123, 0.2634], ["N", 0.4411, 0.519, 0.1926], ["N", 0.8092, 0.7001, 0.3697], ["N", 0.7766, 0.435, 0.4306], ["Si", 0.5424, 0.9816, 0.4054], ["N", 0.3895, 0.4601, 0.6308], ["Si", 0.9643, 0.0349, 0.2537], ["O", 0.1448, 0.2909, 0.912], ["N", 0.362, 0.2101, 0.9907], ["N", 0.7323, 0.2091, 0.4715], ["Si", 0.4133, 0.492, 0.0476], ["O", 0.6065, 0.7251, 0.2773], ["O", 0.8896, 0.4977, 0.2685], ["N", 0.568, 0.1474, 0.0922], ["N", 0.9204, 0.3575, 0.8805], ["O", 0.4432, 0.9807, 0.0257], ["N", 0.9766, 0.4423, 0.5264], ["Si", 0.0566, 0.7577, 0.7969], ["B", 0.5487, 0.6672, 0.9794], ["Si", 0.934, 0.7914, 0.1739], ["N", 0.0208, 0.7534, 0.2888], ["N", 0.02, 0.2332, 0.5289], ["Si", 0.1707, 0.9663, 0.1749], ["B", 0.4152, 0.1135, 0.7023], ["Si", 0.69, 0.3428, 0.5004], ["O", 0.337, 0.3825, 0.8355], ["B", 0.9691, 0.5647, 0.5337], ["B", 0.6058, 0.6521, 0.1891], ["Si", 0.3301, 0.6837, 0.8797], ["N", 0.1213, 0.8581, 0.8863], ["O", 0.1238, 0.7323, 0.6804], ["N", 0.263, 0.2247, 0.3199], ["Si", 0.5823, 0.1672, 0.2353], ["O", 0.65, 0.9352, 0.131], ["N", 0.4837, 0.0861, 0.3124], ["O", 0.5609, 0.6927, 0.091], ["B", 0.4863, 0.754, 0.4416], ["B", 0.8724, 0.8827, 0.821], ["O", 0.2888, 0.43, 0.0332], ["O", 0.9677, 0.1277, 0.1483], ["O", 0.2265, 0.663, 0.9711], ["B", 0.8477, 0.4637, 0.5349], ["B", 0.8437, 0.4348, 0.8705], ["O", 0.4903, 0.777, 0.7009], ["B", 0.6874, 0.6154, 0.8275], ["B", 0.3437, 0.5521, 0.6773], ["N", 0.0229, 0.7772, 0.054], ["N", 0.7828, 0.9812, 0.572], ["O", 0.5832, 0.3111, 0.2557], ["O", 0.2171, 0.7951, 0.4097], ["O", 0.7511, 0.4005, 0.6218], ["O", 0.6227, 0.9503, 0.9191], ["O", 0.0226, 0.6549, 0.4846], ["Si", 0.8004, 0.6016, 0.2526], ["N", 0.9223, 0.1086, 0.3694], ["Si", 0.6825, 0.7694, 0.3872], ["N", 0.5976, 0.7321, 0.5012], ["Si", 0.0147, 0.2504, 0.8694], ["B", 0.2373, 0.7379, 0.6634], ["N", 0.2838, 0.0524, 0.1675], ["Si", 0.4159, 0.3886, 0.5], ["Si", 0.2741, 0.3194, 0.9445], ["O", 0.553, 0.3676, 0.5007], ["O", 0.0905, 0.9889, 0.2855], ["B", 0.8379, 0.4096, 0.3277], ["N", 0.5232, 0.3895, 0.047], ["O", 0.8592, 0.5786, 0.5758], ["B", 0.9035, 0.9653, 0.5451], ["B", 0.0114, 0.0863, 0.0485], ["O", 0.8411, 0.6891, 0.151], ["B", 0.1612, 0.5712, 0.1823], ["Si", 0.1659, 0.7549, 0.2915], ["B", 0.2438, 0.2847, 0.4177], ["O", 0.8357, 0.9813, 0.7729], ["N", 0.3301, 0.8279, 0.8473], ["N", 0.872, 0.9226, 0.2136], ["O", 0.0348, 0.6399, 0.8717], ["Si", 0.5684, 0.432, 0.1849], ["O", 0.3718, 0.4666, 0.398], ["O", 0.1536, 0.3631, 0.4419], ["Si", 0.5769, 0.0067, 0.0386], ["N", 0.6482, 0.6115, 0.7094], ["O", 0.2851, 0.0109, 0.4114], ["O", 0.5784, 0.2088, 0.8939], ["O", 0.2551, 0.0091, 0.9327], ["N", 0.9885, 0.0514, 0.5706], ["Si", 0.3896, 0.8693, 0.716], ["N", 0.6685, 0.5427, 0.2057], ["O", 0.9921, 0.138, 0.9483], ["N", 0.3002, 0.6409, 0.733], ["B", 0.0674, 0.8768, 0.9969], ["O", 0.5734, 0.0479, 0.5218], ["O", 0.2138, 0.8325, 0.1874], ["B", 0.9861, 0.1296, 0.4737], ["O", 0.9409, 0.8138, 0.7568], ["Si", 0.6779, 0.4698, 0.7208], ["N", 0.4045, 0.0062, 0.7089], ["N", 0.5719, 0.3817, 0.7552], ["Si", 0.6871, 0.8387, 0.8717], ["O", 0.0898, 0.559, 0.1008], ["N", 0.0761, 0.9796, 0.0622], ["N", 0.7171, 0.1114, 0.2591], ["O", 0.9346, 0.8667, 0.4853]]}, "structure_after_r2scan": {"lattice_angstrom": [[11.852, 0.187, -0.147], [0.187, 11.465, -0.089], [-0.147, -0.089, 11.86]], "sites_fractional": [["Si", 0.5892, 0.2288, 0.7646], ["N", 0.4475, 0.2251, 0.7069], ["O", 0.8143, 0.3043, 0.2833], ["Si", 0.1023, 0.6554, 0.9955], ["B", 0.0103, 0.1659, 0.6274], ["O", 0.4225, 0.6651, 0.4007], ["O", 0.3518, 0.2766, 0.499], ["N", 0.6646, 0.9081, 0.358], ["O", 0.8112, 0.8564, 0.9216], ["N", 0.6938, 0.849, 0.723], ["Si", 0.3767, 0.5694, 0.3108], ["N", 0.4451, 0.8698, 0.436], ["Si", 0.6923, 0.0984, 0.5712], ["B", 0.0663, 0.3505, 0.5035], ["B", 0.7735, 0.9331, 0.6842], ["N", 0.6838, 0.1557, 0.6981], ["Si", 0.9436, 0.7493, 0.4055], ["Si", 0.3299, 0.069, 0.0323], ["Si", 0.7262, 0.9595, 0.2396], ["N", 0.6349, 0.7118, 0.9027], ["Si", 0.6122, 0.7462, 0.649], ["Si", 0.7933, 0.1841, 0.3511], ["O", 0.0247, 0.1995, 0.7371], ["N", 0.4438, 0.6136, 0.9501], ["Si", 0.3234, 0.1037, 0.3049], ["Si", 0.3034, 0.8858, 0.4648], ["N", 0.7503, 0.5124, 0.8511], ["Si", 0.5062, 0.2454, 0.0062], ["Si", 0.4288, 0.3671, 0.7372], ["N", 0.2884, 0.8265, 0.6023], ["B", 0.2305, 0.9074, 0.8853], ["N", 0.2349, 0.6082, 0.2623], ["N", 0.449, 0.5286, 0.1926], ["N", 0.8104, 0.6987, 0.3621], ["N", 0.7911, 0.4318, 0.4451], ["Si", 0.5388, 0.9806, 0.4053], ["N", 0.3903, 0.4616, 0.6265], ["Si", 0.9578, 0.0367, 0.2481], ["O", 0.1484, 0.2987, 0.907], ["N", 0.3611, 0.2117, 0.99], ["N", 0.7333, 0.2069, 0.4791], ["Si", 0.4182, 0.4993, 0.0477], ["O", 0.5975, 0.7146, 0.2844], ["O", 0.8911, 0.4894, 0.2761], ["N", 0.5613, 0.1446, 0.0958], ["N", 0.9265, 0.3663, 0.8784], ["O", 0.436, 0.975, 0.0318], ["N", 0.9931, 0.4492, 0.5341], ["Si", 0.0584, 0.7465, 0.7982], ["B", 0.5511, 0.6734, 0.9802], ["Si", 0.9345, 0.7863, 0.1654], ["N", 0.0211, 0.7494, 0.2819], ["N", 0.0267, 0.2348, 0.5256], ["Si", 0.1658, 0.967, 0.1722], ["B", 0.4072, 0.1176, 0.6961], ["Si", 0.7006, 0.3466, 0.5148], ["O", 0.3354, 0.3878, 0.8322], ["B", 0.9813, 0.575, 0.5375], ["B", 0.6032, 0.6462, 0.1912], ["Si", 0.331, 0.688, 0.8796], ["N", 0.1161, 0.8581, 0.8827], ["O", 0.1173, 0.739, 0.6774], ["N", 0.2549, 0.2293, 0.3202], ["Si", 0.5739, 0.1646, 0.238], ["O", 0.6461, 0.9274, 0.1304], ["N", 0.4771, 0.0841, 0.3111], ["O", 0.5715, 0.6929, 0.0909], ["B", 0.4879, 0.7526, 0.4463], ["B", 0.871, 0.8673, 0.8258], ["O", 0.2949, 0.4388, 0.0302], ["O", 0.9562, 0.1285, 0.1417], ["O", 0.2373, 0.6716, 0.9785], ["B", 0.8708, 0.4745, 0.5304], ["B", 0.8445, 0.4418, 0.8735], ["O", 0.4884, 0.7833, 0.6964], ["B", 0.6839, 0.6217, 0.8295], ["B", 0.3408, 0.5542, 0.6747], ["N", 0.0221, 0.7718, 0.0464], ["N", 0.7828, 0.9759, 0.572], ["O", 0.5741, 0.3102, 0.2593], ["O", 0.2172, 0.7941, 0.4046], ["O", 0.7469, 0.3933, 0.6393], ["O", 0.6107, 0.9597, 0.9189], ["O", 0.0274, 0.6598, 0.4785], ["Si", 0.804, 0.5966, 0.2465], ["N", 0.9192, 0.1112, 0.3659], ["Si", 0.681, 0.7632, 0.3877], ["N", 0.6017, 0.7317, 0.5032], ["Si", 0.0204, 0.2555, 0.865], ["B", 0.2294, 0.7411, 0.6603], ["N", 0.276, 0.0548, 0.1654], ["Si", 0.4274, 0.3886, 0.4982], ["Si", 0.2764, 0.3261, 0.9406], ["O", 0.564, 0.3772, 0.504], ["O", 0.086, 0.9925, 0.2799], ["B", 0.835, 0.4064, 0.3352], ["N", 0.5239, 0.3894, 0.0488], ["O", 0.8708, 0.5883, 0.5779], ["B", 0.9012, 0.9666, 0.5417], ["B", 0.0076, 0.09, 0.0451], ["O", 0.8457, 0.6798, 0.1453], ["B", 0.1728, 0.5609, 0.1788], ["Si", 0.165, 0.7522, 0.2874], ["B", 0.2545, 0.2857, 0.4222], ["O", 0.8585, 0.9642, 0.7617], ["N", 0.3246, 0.8332, 0.8424], ["N", 0.8681, 0.9199, 0.2104], ["O", 0.063, 0.6223, 0.8679], ["Si", 0.5713, 0.43, 0.1852], ["O", 0.3799, 0.458, 0.3902], ["O", 0.1703, 0.366, 0.4624], ["Si", 0.5682, 0.0026, 0.0428], ["N", 0.6463, 0.614, 0.7115], ["O", 0.2805, 0.0124, 0.4065], ["O", 0.5756, 0.2042, 0.8971], ["O", 0.2461, 0.0141, 0.9338], ["N", 0.9833, 0.0541, 0.5669], ["Si", 0.3807, 0.8705, 0.712], ["N", 0.6737, 0.5362, 0.2041], ["O", 0.9984, 0.1463, 0.9467], ["N", 0.2953, 0.6425, 0.7341], ["B", 0.0643, 0.8745, 0.9925], ["O", 0.5718, 0.05, 0.5204], ["O", 0.2102, 0.8297, 0.1853], ["B", 0.9844, 0.1315, 0.4704], ["O", 0.9276, 0.7729, 0.781], ["Si", 0.6734, 0.4685, 0.7286], ["N", 0.3847, 0.0106, 0.6981], ["N", 0.5679, 0.3838, 0.7646], ["Si", 0.6804, 0.8478, 0.8715], ["O", 0.1006, 0.5529, 0.097], ["N", 0.0709, 0.9783, 0.0599], ["N", 0.7082, 0.1071, 0.264], ["O", 0.9342, 0.8702, 0.4757]]}, "run_times": ["r²SCAN and HSE06 on the channel's crystal in our DFT code (8 atoms): 8 s on 16 vCPUs (Intel Xeon).", "melt, quench and vibrations of the glass with PET-MAD, 6 runs (134 atoms): 2,565 to 3,136 s each on 4 vCPUs (AMD EPYC).", "r²SCAN relaxation of the glass in our DFT code, 6 runs (134 atoms): 119 to 272 s each on 16 vCPUs (AMD EPYC).", "levels of the glass in our DFT code, once with HSE06 and twice with dielectric-dependent PBE0, 6 runs (134 atoms): 158 to 208 s each on 16 vCPUs (AMD EPYC).", "melt and quench of the insulator on the channel with PET-MAD, 10 runs (307 atoms): 1,135 to 2,115 s each on 16 vCPUs (AMD EPYC, Intel Xeon).", "r²SCAN relaxation of the stack in our DFT code, 10 runs (403 atoms): 185 to 526 s each on 16 vCPUs (AMD EPYC, Intel Xeon)."]}